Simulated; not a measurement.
{"formula": "VWO4", "space_group": "Pna2_1", "property": "refractive index and optical absorption", "method": {"name": "r²SCAN+U by independent particles, moved to HSE06's gap, without excitons, local fields, phonons or spin–orbit coupling", "program": "dft", "known_error": "We have no test on magnets, and in our tests on 54 other crystals with direct gaps over 1.2 eV, it missed the refractive index measured below the gap by 3% on average."}, "notes": ["In a magnet one shift for all transitions is crude, and those within an ion's own shell, which colour many such crystals, are missing. If p, d or f levels of W form a band edge, spin–orbit coupling mixes them, which can brighten a weak or forbidden transition, though not one that parity forbids, and can shrink the spread between polarisations.", "Spin–orbit coupling, which is left out, may change the gap and this spectrum.", "The onsets share the error of HSE06's gap. In our tests on 44 magnetic insulators of 3d metals, HSE06 missed the measured gap, mostly an edge of absorption, by 0.7 eV on average, and was usually too wide.", "Coordinates of k are in the reciprocal axes of the conventional cell.", "The remaining notes are on the crystal's structure and ground state.", "The gap in r²SCAN+U may be too narrow, but a U on Mo or W can also open a gap in a crystal that is really a metal.", "The magnetic orders were compared without spin–orbit coupling, which is strong on W, and can change which is lowest.", "r²SCAN+U can choose the wrong magnetic order, or give one to a crystal that really has none."], "caution": "Some of these results are doubtful; see the notes after them.", "structure": {"cell": {"a": 4.9, "b": 11.558, "c": 4.509}, "sites": [["V", "4a", 0.2492, 0.1865, 0], ["W", "4a", 0.2469, 0.9278, 0.0039], ["O", "4a", 0.072, 0.0585, 0.7689], ["O", "4a", 0.077, 0.3131, 0.759], ["O", "4a", 0.0796, 0.5571, 0.7312], ["O", "4a", 0.0883, 0.8173, 0.7508]], "relaxed_in": "r²SCAN+U (U = 1 eV on V and 3 eV on W)", "starting_structure": "a calculated one from the Materials Project"}, "values": {"refractive_index_at_long_wavelengths": 3.55, "electronic_permittivity": 12.6, "refractive_index_at_589_nm": 2.23, "refractive_index_at_589_nm_by_polarisation": {"along a": 1.73, "along b": 2.54, "along c": 2.37}, "birefringence_at_long_wavelengths": 0.382, "birefringence_at_589_nm": 0.804, "abbe_number": null, "onset_of_direct_absorption_at_1_per_μm_eV": 0.48, "onset_above_band_gap_eV": 0.08, "onset_of_direct_absorption_at_10_per_μm_eV": 0.89, "direct_absorption_at_589_nm_per_μm": 29, "efficiency_of_an_ideal_solar_cell_0.5_μm_thick_by_direct_absorption_percent": 9.1}, "ground_state": {"method": "r²SCAN+U", "program": "dft", "energy_above_hull_meV_per_atom": 48, "magnetic_order": "ferromagnetic"}, "notes_on_the_results": {"notes": ["Every transition is moved up by 0.06 eV, which makes the least direct gap 0.41 eV, as in HSE06. That is also its band gap, to within 0.02 eV.", "The transition across r²SCAN+U's least direct gap, at a point near k = (0.12, 0, 0), is weak: its Kane energy 2|p|²/m is 0.07 eV, as a mean over polarisations (0.00 along a, 0.00 along b and 0.19 along c). No transition at that point up to 3.0 eV higher has a mean Kane energy of 1 eV.", "Some polarisation reaches 1 per μm at 0.42 eV, and at 0.64 eV all of them do, a spread of 0.22 eV. By axis, it is first reached at 0.53 eV along a, 0.64 eV along b and 0.42 eV along c.", "Up to 7 eV, the mean ε₂, smoothed by 0.1 eV, has peaks of 11 at 1.3 eV and 6.2 at 4.9 eV.", "Light of 589 nm lies above the direct gap, so the index there is the real part of a complex one, which we haven't tested and which can change fast with the wavelength. The mean index doesn't rise from 656 nm to 486, where it is 2.40 and 1.64, so it has no Abbe number.", "Sunlight (AM1.5G) offers 67.0 mA/cm² above the band gap of 0.39 eV, of which a film 500 nm thick on a mirror, with no reflection at its front, absorbs 65.4. With only the radiative loss of a perfect absorber with that gap, a film's efficiency would be 9.1%.", "Where absorption is strong near so narrow a direct gap, a small error in that gap changes the index greatly, even at long wavelengths. So the index, the permittivity and any birefringence may be far off.", "HSE06 can hold up moments and open a false gap in a compound of a 4d or 5d metal that is really a metal, as many ruthenates and molybdates are.", "The remaining notes are on the crystal's structure and ground state.", "The crystal's structure is within 0.1 Å of space group Pbcn.", "The crystal's relaxation began in space group P1 with 24 atoms in the primitive cell, and ended within 0.03 Å of the higher symmetry of space group Pna2_1.", "The crystal lies 48 meV per atom above another structure of this formula, one built by analogy with a form of CrWO₄, in space group Cmmm."]}, "run_times": {"this_property": ["HSE06 single point with band energies, 4 runs (24 atoms, 36 k-points, spin-polarised): from 2.0 min (bands at 8 k-points) to 3.1 min (bands at 12 k-points) on 16 vCPUs (AMD EPYC), summing to 9.8 min.", "PBEsol+U single point, 2 runs (24 atoms, 12 k-points, spin-polarised): 13 to 14 s each on 4 vCPUs (AMD EPYC).", "PBEsol+U search for the lowest filling of the orbitals (24 atoms, 12 k-points, spin-polarised, light settings): 4.2 min on 4 vCPUs (AMD EPYC).", "r²SCAN+U single point with independent-particle optics (24 atoms, 144 k-points, 72-point k-mesh for the optics, 209 bands, k·p interpolation between the k-points, spin-polarised): 92 s on 16 vCPUs (AMD EPYC).", "r²SCAN+U single point with independent-particle optics (24 atoms, 144 k-points, 1 k-point for the optics, 68 empty bands, spin-polarised): 1.8 min on 16 vCPUs (AMD EPYC).", "Together these used 3.8 vCPU-hours."]}}